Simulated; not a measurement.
{"formula": "LiTiSi2O6", "space_group": "C2/c", "property": "phonon spectrum", "method": {"name": "harmonic phonons by finite displacements in r²SCAN+U", "program": "Our DFT code for the forces and phonopy 4.13 for the interpolation, with our own scripts for the force constants and sums", "known_error": "In our tests of r²SCAN, 11 of 136 crystals with a measured structure had an imaginary mode, and in 7 crystals whose lowest mode was at 20i to 73i cm⁻¹, VASP's lay within 9 cm⁻¹ of it."}, "notes": ["The force constants are from frozen waves at 6 distinct wavevectors, on a superlattice that is at least 10 Å across.", "The LO–TO splitting is from Born charges and ε∞ found by perturbation theory in our DFT code with PBEsol+U, on the crystal as relaxed in PBEsol+U, with a U of 4 eV on Ti, so the longitudinal modes and the highest frequency are less sure than the rest.", "The optical frequencies at Γ are without the shift of the longitudinal modes.", "The zone's boundary is listed only where a wave doubles the cell.", "The dispersion's lines are in the reciprocal axes of the conventional cell, and run from Γ up to the wave that doubles the primitive cell. A point with * is interpolated, which is least sure for the lowest branches, and can make a real mode imaginary. At ζ = 0 the longitudinal modes have their shift for that direction.", "A negative frequency is an imaginary one.", "Wavevectors q are in the reciprocal axes of the conventional cell.", "The remaining notes are on the crystal's structure and ground state.", "The measured crystal that matches it was made under high pressure, and may be only metastable at normal pressure.", "r²SCAN+U can choose the wrong magnetic order, or give one to a crystal that really has none.", "A U can give moments to a compound with one d electron that really has none, as it does the metal SrVO₃, and VO₂, whose ions really pair."], "caution": "Some of these results are doubtful; see the notes after them.", "values": {"has_imaginary_modes": true, "most_imaginary_frequency_cm-1": -79, "most_imaginary_at": "q = (1, 0, 0)", "highest_frequency_cm-1": 1168, "optical_frequencies_at_gamma_cm-1": [48, 90, 134, 149, 164, 182, 186, 207, 226, 249, 250, 252, 270, 279, 285, 289, 296, 304, 304, 317, 328, 334, 347, 352, 373, 384, 386, 392, 397, 400, 408, 461, 468, 476, 497, 505, 506, 513, 544, 567, 572, 630, 671, 778, 781, 834, 856, 867, 928, 955, 979, 1003, 1023, 1033, 1041, 1089, 1093], "highest_longitudinal_frequency_at_gamma_cm-1": 1168, "frequencies_at_zone_boundary_cm-1": {"q = (1, 0, 0)": [-79, 47, 84, 105, 128, 145, 155, 163, 182, 199, 224, 228, 238, 238, 257, 276, 278, 298, 299, 305, 308, 315, 318, 321, 341, 342, 363, 364, 384, 390, 396, 401, 414, 448, 449, 458, 475, 475, 496, 504, 535, 535, 545, 598, 666, 673, 769, 789, 847, 856, 873, 921, 946, 976, 1001, 1033, 1035, 1090, 1113, 1132], "q = (1/2, 1/2, 0)": [45, 67, 98, 99, 103, 128, 137, 140, 179, 209, 212, 225, 231, 246, 258, 266, 281, 282, 295, 297, 309, 316, 328, 333, 334, 348, 362, 369, 378, 386, 390, 391, 416, 429, 451, 473, 473, 484, 510, 519, 521, 550, 558, 585, 644, 678, 776, 784, 842, 848, 913, 926, 928, 974, 1028, 1032, 1044, 1066, 1097, 1146], "q = (1/2, 1/2, 1/2)": [71, 91, 129, 139, 162, 162, 189, 215, 217, 220, 228, 240, 253, 262, 264, 275, 279, 283, 291, 301, 305, 310, 310, 321, 335, 347, 347, 370, 371, 374, 381, 401, 424, 430, 448, 462, 482, 486, 506, 529, 542, 547, 570, 579, 683, 685, 714, 716, 861, 865, 884, 892, 939, 960, 1013, 1027, 1092, 1098, 1116, 1118], "q = (0, 0, 1/2)": [108, 108, 131, 131, 160, 160, 173, 173, 201, 201, 226, 226, 258, 258, 272, 272, 292, 292, 294, 294, 304, 304, 321, 321, 342, 342, 355, 355, 357, 357, 408, 408, 429, 429, 456, 456, 485, 485, 519, 519, 540, 540, 586, 586, 690, 690, 708, 708, 865, 865, 890, 890, 963, 963, 1000, 1000, 1089, 1089, 1127, 1127], "q = (1, 0, 1/2)": [109, 109, 121, 121, 171, 171, 214, 214, 226, 226, 243, 243, 252, 252, 269, 269, 281, 281, 294, 294, 299, 299, 308, 308, 337, 337, 356, 356, 373, 373, 398, 398, 440, 440, 448, 448, 481, 481, 508, 508, 557, 557, 571, 571, 669, 669, 721, 721, 863, 863, 891, 891, 928, 928, 1042, 1042, 1097, 1097, 1109, 1109]}, "dispersion_cm-1": {"(ζ, 0, 0)": {"ζ = 0": [0, 0, 0, 59, 90, 134, 164, 164, 182, 186, 207, 226, 249, 250, 255, 273, 279, 285, 289, 296, 304, 317, 328, 334, 342, 347, 352, 373, 386, 390, 392, 397, 400, 444, 463, 468, 476, 497, 505, 506, 525, 544, 567, 572, 646, 671, 778, 781, 834, 856, 928, 940, 955, 1003, 1023, 1030, 1041, 1066, 1089, 1093], "ζ = 1/2*": [-30, 68, 75, 107, 123, 130, 141, 163, 168, 193, 201, 219, 229, 264, 265, 267, 275, 294, 299, 302, 303, 312, 317, 327, 347, 355, 358, 368, 375, 389, 395, 398, 413, 445, 445, 467, 485, 486, 495, 509, 528, 543, 556, 582, 651, 679, 773, 787, 839, 853, 900, 938, 941, 993, 1004, 1032, 1037, 1088, 1106, 1108], "ζ = 1": [-79, 47, 84, 105, 128, 145, 155, 163, 182, 199, 224, 228, 238, 238, 257, 276, 278, 298, 299, 305, 308, 315, 318, 321, 341, 342, 363, 364, 384, 390, 396, 401, 414, 448, 449, 458, 475, 475, 496, 504, 535, 535, 545, 598, 666, 673, 769, 789, 847, 856, 873, 921, 946, 976, 1001, 1033, 1035, 1090, 1113, 1132]}, "(0, ζ, 0)": {"ζ = 0": [0, 0, 0, 48, 90, 134, 149, 164, 182, 198, 207, 226, 249, 250, 252, 270, 285, 285, 296, 304, 305, 307, 317, 328, 335, 347, 352, 373, 384, 392, 395, 400, 408, 411, 461, 476, 497, 505, 505, 513, 519, 567, 572, 579, 630, 671, 779, 781, 834, 862, 867, 928, 955, 979, 1023, 1033, 1041, 1054, 1093, 1168], "ζ = 1/2*": [-33, 61, 96, 101, 105, 115, 132, 172, 185, 195, 215, 221, 241, 252, 256, 258, 278, 285, 299, 302, 311, 315, 320, 324, 335, 343, 357, 378, 379, 391, 393, 401, 403, 430, 460, 465, 478, 491, 506, 520, 523, 542, 552, 596, 653, 673, 775, 784, 839, 860, 869, 928, 949, 977, 1016, 1033, 1038, 1073, 1094, 1160], "ζ = 1": [-79, 47, 84, 105, 128, 145, 155, 163, 182, 199, 224, 228, 238, 238, 257, 276, 278, 298, 299, 305, 308, 315, 318, 321, 341, 342, 363, 364, 384, 390, 396, 401, 414, 448, 449, 458, 475, 475, 496, 504, 535, 535, 545, 598, 666, 673, 769, 789, 847, 856, 873, 921, 946, 976, 1001, 1033, 1035, 1090, 1113, 1132]}, "(0, 0, ζ)": {"ζ = 0": [0, 0, 0, 49, 90, 134, 158, 164, 182, 186, 207, 226, 249, 250, 256, 272, 279, 285, 289, 296, 304, 315, 317, 328, 334, 347, 358, 373, 384, 386, 392, 397, 400, 409, 468, 476, 497, 505, 506, 512, 544, 567, 572, 586, 631, 671, 778, 781, 834, 856, 882, 928, 955, 979, 1003, 1023, 1041, 1089, 1093, 1139], "ζ = 1/4*": [64, 76, 98, 138, 141, 156, 165, 175, 184, 199, 220, 233, 235, 247, 263, 265, 275, 276, 280, 300, 305, 310, 319, 322, 325, 356, 359, 364, 366, 389, 399, 399, 415, 437, 444, 469, 481, 506, 521, 532, 538, 551, 558, 596, 639, 679, 745, 758, 846, 869, 878, 916, 958, 969, 1001, 1012, 1063, 1094, 1103, 1138], "ζ = 1/2": [108, 108, 131, 131, 160, 160, 173, 173, 201, 201, 226, 226, 258, 258, 272, 272, 292, 292, 294, 294, 304, 304, 321, 321, 342, 342, 355, 355, 357, 357, 408, 408, 429, 429, 456, 456, 485, 485, 519, 519, 540, 540, 586, 586, 690, 690, 708, 708, 865, 865, 890, 890, 963, 963, 1000, 1000, 1089, 1089, 1127, 1127]}}, "density_of_states": {"bin_width_cm-1": 100, "percent_of_modes": [3, 11, 18, 20, 11, 10, 3, 3, 5, 5, 7, 3], "percent_imaginary": 0.1}, "mean_frequency_cm-1": null, "zero_point_energy_meV_per_atom": null, "vibrational_entropy_J_per_K_mol_atoms": null, "isochoric_heat_capacity_J_per_K_mol_atoms": null}, "structure": {"cell": {"a": 9.617, "b": 8.879, "c": 5.335, "beta": 109.93}, "sites": [["Li", "4e", 0, 0.2503, 0.25], ["Ti", "4e", 0, 0.5987, 0.25], ["Si", "8f", 0.1992, 0.088, 0.7266], ["O", "8f", 0.1193, 0.4159, 0.1586], ["O", "8f", 0.1255, 0.2513, 0.6558], ["O", "8f", 0.1433, -0.0079, 0.4498]], "relaxed_in": "r²SCAN+U (U = 1.4 eV on Ti)", "starting_structure": "a measured one from the Crystallography Open Database"}, "ground_state": {"method": "r²SCAN+U", "program": "our DFT code", "energy_above_hull_meV_per_atom": 0, "magnetic_order": "ferromagnetic", "kind_of_order_is_decided_in_this_method": false}, "notes_on_the_results": {"notes": ["There are imaginary modes at 1 of the 6 wavevectors that were calculated. The lowest calculated mode is 79i cm⁻¹ at the zone-boundary point q = (1, 0, 0). It has 93% of its kinetic energy on O. O moves furthest. So the crystal would distort at 0 K, unless zero-point motion prevents it. Heat can make such a structure stable, which harmonic phonons can't show.", "The sums over the modes don't count as values, since they need every mode to be real. With every imaginary mode, which is 0.1% of all, taken as a real one of the same size, the sums over the zone give a mean frequency of 482 cm⁻¹, a zero-point energy of 89.7 meV per atom, and at 298 K an entropy of 14.7 and a heat capacity of 16.4 J/(K·mol of atoms). The lowest gap in the spectrum runs from 602 to 630 cm⁻¹.", "The forces are those of its calculated ferromagnetic order at 0 K.", "The remaining notes are on the crystal's structure and ground state.", "The magnetic order is undecided, since the lowest states are too close to rank with confidence."]}, "run_times": {"this_property": ["Our DFT code, r²SCAN+U single point, 139 runs (spin-polarised): from 23 s (20 atoms, 128 k-points) to 3.2 min (40 atoms, 64 k-points) on 16 vCPUs, summing to 2.2 h.", "Our DFT code, PBEsol+U single point, 4 runs (20 atoms, spin-polarised): from 8 s (30 k-points, light settings) to 13 s (45 k-points) on 4 vCPUs (AMD EPYC), summing to 44 s.", "Our DFT code, PBEsol+U single point (20 atoms, 175 k-points, spin-polarised): 14 s on 16 vCPUs (AMD EPYC).", "Our DFT code, PBEsol+U search for the lowest filling of the orbitals, 2 runs (20 atoms, 12 k-points, spin-polarised, light settings): 6 s to 1.7 min each on 4 vCPUs (AMD EPYC).", "Our DFT code, PBEsol+U relaxation (20 atoms, 45 k-points, spin-polarised, 7 steps): 14 s on 16 vCPUs (AMD EPYC).", "Our DFT code, PBEsol+U single point with band energies, 2 runs (20 atoms, 175 k-points, spin-polarised): 13 s (bands at 43 k-points) and 20 s (bands at 108 k-points) on 16 vCPUs (AMD EPYC).", "Our DFT code, PBEsol+U DFPT permittivity and Born charges with their ground state (20 atoms, 45 k-points, 96-point k-mesh for the field's response in a reduced basis, 360-point k-mesh for the sum of the electric susceptibility, spin-polarised): 2.5 min on 16 vCPUs (AMD EPYC).", "phonopy, phonon spectrum and thermal properties from given force constants (20 atoms): 6 s on 4 vCPUs (AMD EPYC).", "phonopy, phonon density of states from given force constants (20 atoms): 3 s on 4 vCPUs (AMD EPYC).", "phonopy, phonon dispersion from given force constants (20 atoms): 1 s on 4 vCPUs (AMD EPYC).", "Together these used 37 vCPU-hours."]}}